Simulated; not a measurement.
{"formula": "BiIn3Te6", "space_group": "P2_1/m", "property": "point defect", "of": {"defect": "interstitial H"}, "method": {"name": "r²SCAN+rVV10 supercell at one k-point, searched from several starting structures in PBEsol, corrected for its size, and set against HSE06's band edges", "program": "VASP 6.6.1, with our DFT code for the band edges and the permittivity, and pydefect 0.10.1 for the correction", "known_error": "This sort of defect wasn't checked systematically, but donors' levels deeper than 0.1 eV were 0.4 eV from measured ones on average, and anion vacancies' 0.6 eV; formation energies were 0.5 eV off for Schottky and Frenkel pairs, nearly all in halides, and a like calculation of neutral oxygen vacancies was 0.8 eV off; those tests had no host whose gap r²SCAN closes."}, "notes": ["Charges from +1 to −1 were calculated, in a supercell of 60 atoms whose images lie 12.5 Å apart. There, at one mean-value k-point, away from Γ, VASP relaxed eleven defect structures with PBEsol, and then, with r²SCAN+rVV10, the best at each charge that the defect held. A relaxation stops, often at its first step in the second functional, once it is predicted to gain under 4 meV more in the first or 8 meV in the second, and that gain is counted. One that runs out of steps may have up to 50 meV left. The size correction (after Kumagai and Oba) uses a static permittivity of 19 to 107 by axis, from our DFT code's perturbation theory with r²SCAN. That functional gives this crystal a direct gap of only 0.51 eV, so the permittivity is a rough one, from a coarse k-mesh that avoids the points of high symmetry.", "The remaining notes are on the crystal's structure and ground state.", "Without spin–orbit coupling, the gap in r²SCAN+rVV10 of a compound of Pb, Bi or Po can be far wider than the real one, as it is in PbTe and Bi₂Te₃."], "caution": "Some of these results are doubtful; see the notes after them.", "values": {"stable_charges": null, "transition_levels": null, "formation_energy_with_fermi_level_at_valence_band_top_eV": null, "formation_energy_with_fermi_level_in_mid_gap_eV": null}, "structure": {"cell": {"a": 12.458, "b": 4.265, "c": 13.889, "beta": 116.92}, "sites": [["Bi", "2e", 0.2268, 0.25, 0.2398], ["In", "2e", 0.2086, 0.25, 0.9373], ["In", "2e", 0.4576, 0.25, 0.6641], ["In", "2e", 0.8454, 0.25, 0.3108], ["Te", "2e", 0.0066, 0.25, 0.7225], ["Te", "2e", 0.2067, 0.25, 0.5665], ["Te", "2e", 0.4352, 0.25, 0.1875], ["Te", "2e", 0.6366, 0.25, 0.5903], ["Te", "2e", 0.6503, 0.25, 0.1016], ["Te", "2e", 0.8723, 0.25, 0.961]], "relaxed_in": "r²SCAN+rVV10", "starting_structure": "a calculated one from the Alexandria database"}, "ground_state": {"method": "r²SCAN+rVV10", "program": "our DFT code", "energy_above_hull_meV_per_atom": 69, "magnetic_order": "none"}, "notes_on_the_results": {"notes": ["The band edges are HSE06's, by our DFT code, 0.2 eV apart. Aligned by the mean electrostatic potential, HSE06's valence-band top lies 0.12 eV below r²SCAN+rVV10's, and its conduction-band bottom 0.07 eV above r²SCAN+rVV10's, whose gap is 0.05 eV with the supercell's settings. Spin–orbit coupling is left out, and may narrow that gap by up to about 1 eV. Unless it is said below, a deep level stays put while those edges move, so its depth changes by that edge's shift.", "The defect's levels aren't settled, since at a charge of −1 the whole cell rearranged. Started from the same rearrangement, the perfect supercell gains nothing that matters in PBEsol, so the rearrangement is the defect's own, and reaches too far for this cell.", "The study goes on without counting those runs of the defect, so none of the numbers below is settled. As the Fermi level rises through the gap, the defect's charge goes from +1 to 0. (+1/0) is shallow: no deeper state of its electron was found, and a hydrogen-like model with a calculated band mass of 0.19 free-electron masses binds it by under 0.01 eV.", "At a charge of +1, it has 1 Te at 1.73 Å.", "Formation energy, not settled: 1.19 eV with the Fermi level in mid-gap (1.07 eV at the valence-band top and 1.31 eV at the conduction-band bottom), under the conditions of growth that favour the defect most, with a chemical potential, counted from the element at 0 K, of −0.71 eV for H, in equilibrium with H₂ gas at 1000 K and 1 bar. From H₂ gas at 1000 K and 1 bar, whatever else that would form, H⁺ costs 1.07 eV with the Fermi level at the valence-band top.", "At a charge of −1 at least one starting structure didn't settle, or rearranged the whole cell, and is left out.", "These further numbers aren't settled. Another state at a charge of −1 isn't counted, since the whole cell rearranged. If it is counted, then by r²SCAN+rVV10's own states, at +1, 0 and −1, the uncounted state at a charge of −1 misses being stable by 0.34 eV.", "Only its likeliest places were calculated, so a lower one may have been missed. With so narrow a gap in r²SCAN the bands are far from parabolic, so the band mass is rough, and so is a shallow level's depth. Only the nearest neighbours are listed, so longer bonds may be left out.", "The remaining notes are on the crystal's structure and ground state.", "Spin–orbit coupling takes the ground state's density of states at the Fermi level from 0.00 to 0.02 per eV per atom."]}, "run_times": {"this_property": ["Our DFT code, r²SCAN single point (20 atoms, 18 k-points): 22 s on 4 vCPUs (AMD EPYC).", "Our DFT code, r²SCAN single point (20 atoms, 70 k-points): 16 s on 16 vCPUs (AMD EPYC).", "Our DFT code, r²SCAN single point with band energies, 4 runs (20 atoms, 40 k-points): from 16 s (bands at 15 k-points) to 37 s (bands at 83 k-points) on 16 vCPUs (AMD EPYC), summing to 91 s.", "Our DFT code, HSE06 single point with band energies, 5 runs (20 atoms, 18 k-points): from 5.8 min (bands at 10 k-points) to 11 min (bands at 6 k-points) on 32 vCPUs, summing to 41 min.", "Our DFT code, r²SCAN single point with band energies (20 atoms, 48 k-points, bands at 4 k-points): 16 s on 16 vCPUs (AMD EPYC).", "Our DFT code, r²SCAN DFPT permittivity and Born charges with their ground state (20 atoms, 15 k-points): 6.9 min on 16 vCPUs (AMD EPYC).", "Our DFT code, r²SCAN DFPT Γ-point phonons with their ground state (20 atoms, 15 k-points): 40 min on 16 vCPUs (AMD EPYC).", "pydefect, finite-size charge corrections, 13 runs: 2 to 4 s each on 4 vCPUs (AMD EPYC), summing to 36 s.", "Its runs, timed or not, include those on the perfect crystal, and any on an element, but not those behind its hull of competing phases."]}}